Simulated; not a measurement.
{"material": "amorphous Al₂O₃ on monolayer WS₂", "family": "amorphous insulators on monolayer channels", "design": {"channel": "WS2", "host": "Al", "guest": null, "share": 0.3, "nitrogen": 0}, "what": "one periodic stack of amorphous Al₂O₃ and monolayer WS₂, with two interfaces", "formula": "Al54W12H8O85S24", "method": "A stack is periodic, with one perfect trigonal prismatic sheet of 12 formula units between the two faces of a film of the insulator. The film was melted and quenched alone by the learned potential PET-MAD, with every mass set to 25 u, and four hydrogens on each face, which extra anions balance (two H₂O in an oxide). Restraints kept it within 21 Å, the anions apart, and each hydrogen on an anion near its face. That potential, with D3's dispersion, laid the sheet on the film and set the stack's height. Then r²SCAN+rVV10 relaxed its atoms for up to about eight steps at Γ, and r²SCAN at one other k-point lined up the sheet and the film's middle by the potentials at their atoms. The insulator's edges are medians over 6 cells of the glass alone, which PET-MAD quenched and r²SCAN relaxed. They are from PBE0 with 1/ε∞ of exact exchange, in one snapshot of PET-MAD's zero-point and 300 K vibrations. The sheet is cut from the 2H crystal, as r²SCAN+rVV10 relaxes that. Its edges are the free sheet's in HSE06, each moved as spin–orbit coupling moves r²SCAN's. The code is our DFT code, but for the crystal, the spin–orbit shifts and the glass's ε∞, which are VASP's.", "check_against_measurements": {"summary": "This method failed its check, against 20 barriers for holes by photoemission on MoS₂ and WS₂ of one or more layers. A change of insulator was 1.31 eV off (root mean square), where 0.5 was allowed and predicting no change gives 1.28. The values were 1.0 eV off, and the worst, one each of TiO₂ and ZnO, 2.5 eV. Three changes of channel on silica were 0.95 eV off, against 0.57. Six conduction edges by internal photoemission were from 0.4 eV too low to 1.4 eV too high. These figures are from before hydrogen was tethered to the anions in the melt. The channel's gap, which the barrier for electrons subtracts, is unchecked, as are the density, the permittivity and the bonds.", "properties": {}}, "caveats": ["The barriers rest on the dipoles of the film's faces, which the potential and the assumed amount of hydrogen set, and the standard errors leave that out. The potential feels no long-range field, and nothing keeps a film unpolarised. So a stack's barriers are for the film's middle, between faces whose own can differ by 2 eV. An insulator that is grown on a sheet may meet it quite differently, and its screening of the sheet's gap isn't included.", "A stack has a gap if r²SCAN gives it over 0.3 eV at its one k-point. The others are averaged in, and the mean is unsound if they are the majority.", "By our own rule, a cell is partly crystallised if its cations' strongest Bragg peak is over half a perfect crystal's. Glassy ones have 0.15 to 0.4 of it, and some lie between.", "The hybrid's gaps of these glasses can miss those of real films by about 2 eV either way. Silica's is 9.9 eV against a measured 8.9 (Afanas'ev and Stesmans, 2000).", "The quick quench leaves defects in some films, such as molecules of water, or silicon with under four anions."], "against_photoemission": "In this design's mean, the barrier for holes is 0.54 eV above one group's measured value.", "this_stack": {"electron_barrier_ev": 1.061, "hole_barrier_ev": 4.099, "r2scan_gap_at_one_k_point_ev": 2.41}, "mean_of_all_stacks": {"electron_barrier_ev": 1.828, "hole_barrier_ev": 3.332, "percent_with_a_gap": 100.0}, "partly_crystallised": false, "strongest_bragg_peak_of_the_cations": 0.189, "closest_pair_across_without_hydrogen": {"atoms": "S–O", "angstrom": 2.92}, "hydrogens_on_no_anion": 0, "quench_ps": 14.1, "structure_from_learned_potential": {"lattice_angstrom": [[10.97, 0.0, 0.0], [-5.485, 9.5, 0.0], [0.0, 0.0, 25.414]], "sites_fractional": [["W", 0.1835, 0.6624, 0.0569], ["S", 0.8503, 0.3298, 0.9943], ["S", 0.8509, 0.3306, 0.117], ["W", 0.3528, 0.9964, 0.0551], ["S", 0.0189, 0.663, 0.9942], ["S", 0.0171, 0.6648, 0.1173], ["W", 0.1851, 0.1647, 0.0543], ["S", 0.8498, 0.829, 0.9941], ["S", 0.8528, 0.8309, 0.117], ["W", 0.3507, 0.4959, 0.0563], ["S", 0.017, 0.1632, 0.9932], ["S", 0.0191, 0.1632, 0.1164], ["W", 0.5177, 0.829, 0.0572], ["S", 0.1847, 0.4975, 0.9949], ["S", 0.1832, 0.4955, 0.1179], ["W", 0.5183, 0.3309, 0.0557], ["S", 0.1853, 0.9961, 0.9933], ["S", 0.1864, 0.9983, 0.1143], ["W", 0.6843, 0.6626, 0.0561], ["S", 0.3527, 0.3317, 0.9938], ["S", 0.3503, 0.3282, 0.1169], ["W", 0.8511, 0.9964, 0.0555], ["S", 0.5172, 0.6635, 0.9952], ["S", 0.5176, 0.662, 0.1182], ["W", 0.6843, 0.1635, 0.0559], ["S", 0.3511, 0.8256, 0.9963], ["S", 0.3505, 0.8312, 0.1181], ["W", 0.8507, 0.4973, 0.0556], ["S", 0.5189, 0.164, 0.9941], ["S", 0.5173, 0.164, 0.117], ["W", 0.0172, 0.8293, 0.0548], ["S", 0.6842, 0.497, 0.9939], ["S", 0.6847, 0.4966, 0.1173], ["W", 0.0175, 0.3298, 0.0556], ["S", 0.6821, 0.9952, 0.995], ["S", 0.6855, 0.9979, 0.1176], ["Al", 0.926, 0.5623, 0.5836], ["O", 0.5782, 0.3269, 0.692], ["O", 0.4217, 0.3857, 0.4767], ["O", 0.5069, 0.9556, 0.8021], ["O", 0.0599, 0.1158, 0.6496], ["O", 0.6691, 0.805, 0.4638], ["O", 0.7969, 0.1414, 0.2822], ["Al", 0.2183, 0.592, 0.2807], ["O", 0.8333, 0.044, 0.6832], ["O", 0.6671, 0.2328, 0.6245], ["Al", 0.6429, 0.7145, 0.3304], ["O", 0.3582, 0.3401, 0.6879], ["Al", 0.8835, 0.2097, 0.4025], ["O", 0.5705, 0.0014, 0.432], ["Al", 0.6432, 0.8976, 0.4106], ["Al", 0.6795, 0.7135, 0.7218], ["O", 0.8283, 0.1196, 0.7991], ["O", 0.9706, 0.637, 0.3425], ["O", 0.1127, 0.4438, 0.5238], ["O", 0.0288, 0.2758, 0.3635], ["O", 0.589, 0.9459, 0.6241], ["O", 0.0606, 0.0631, 0.7578], ["Al", 0.626, 0.3039, 0.5676], ["O", 0.8067, 0.0247, 0.3848], ["Al", 0.6733, 0.1206, 0.7851], ["O", 0.2853, 0.3692, 0.5776], ["O", 0.6297, 0.2902, 0.444], ["Al", 0.9598, 0.2662, 0.5194], ["O", 0.4464, 0.2283, 0.5454], ["O", 0.8644, 0.2751, 0.4655], ["O", 0.1345, 0.3656, 0.6486], ["Al", 0.3368, 0.6211, 0.3936], ["O", 0.0511, 0.515, 0.6085], ["O", 0.9348, 0.8473, 0.4782], ["Al", 0.5811, 0.1534, 0.3936], ["Al", 0.7344, 0.4734, 0.79], ["O", 0.2554, 0.4467, 0.2875], ["O", 0.8994, 0.595, 0.766], ["O", 0.0271, 0.1473, 0.2734], ["O", 0.3208, 0.9172, 0.609], ["Al", 0.9566, 0.2105, 0.6498], ["O", 0.6865, 0.4761, 0.8538], ["O", 0.6141, 0.8277, 0.7351], ["O", 0.001, 0.1516, 0.4916], ["O", 0.3721, 0.8171, 0.6999], ["O", 0.3809, 0.9366, 0.8991], ["Al", 0.0698, 0.3183, 0.2977], ["O", 0.8051, 0.4182, 0.5392], ["Al", 0.6006, 0.7726, 0.5284], ["O", 0.537, 0.5488, 0.3086], ["Al", 0.4026, 0.2045, 0.6809], ["Al", 0.7018, 0.2656, 0.6965], ["Al", 0.6794, 0.6463, 0.5923], ["O", 0.0546, 0.1198, 0.8613], ["O", 0.6029, 0.4496, 0.5896], ["O", 0.5381, 0.3879, 0.2227], ["Al", 0.5402, 0.4641, 0.6934], ["O", 0.134, 0.5665, 0.7173], ["Al", 0.2849, 0.9093, 0.679], ["Al", 0.3069, 0.0557, 0.5634], ["Al", 0.3737, 0.1125, 0.3258], ["Al", 0.4468, 0.4059, 0.5465], ["Al", 0.2528, 0.9846, 0.4353], ["Al", 0.3765, 0.406, 0.3254], ["O", 0.6098, 0.6269, 0.6604], ["O", 0.4509, 0.3377, 0.3822], ["O", 0.2935, 0.2152, 0.3076], ["Al", 0.9943, 0.4814, 0.6741], ["O", 0.1955, 0.1136, 0.4421], ["Al", 0.9693, 0.7962, 0.3575], ["Al", 0.4461, 0.7914, 0.7649], ["O", 0.728, 0.826, 0.576], ["O", 0.1142, 0.8291, 0.4062], ["O", 0.2976, 0.1366, 0.6258], ["Al", 0.9579, 0.9935, 0.6979], ["Al", 0.6969, 0.1098, 0.5905], ["O", 0.7626, 0.2473, 0.371], ["O", 0.7322, 0.8631, 0.2938], ["Al", 0.8091, 0.4092, 0.4665], ["Al", 0.8733, 0.0194, 0.3159], ["O", 0.2592, 0.7395, 0.2444], ["Al", 0.1151, 0.5883, 0.4901], ["O", 0.788, 0.7368, 0.378], ["O", 0.6322, 0.5498, 0.7526], ["O", 0.8831, 0.1934, 0.5838], ["O", 0.372, 0.6013, 0.7418], ["O", 0.0351, 0.4578, 0.2764], ["Al", 0.9961, 0.8002, 0.5356], ["O", 0.3899, 0.0696, 0.3928], ["Al", 0.1746, 0.9843, 0.7592], ["O", 0.0027, 0.9562, 0.331], ["Al", 0.1616, 0.8265, 0.2476], ["Al", 0.2277, 0.2627, 0.6356], ["O", 0.5464, 0.1515, 0.3196], ["Al", 0.7739, 0.7266, 0.4467], ["O", 0.6156, 0.1231, 0.5348], ["Al", 0.0542, 0.035, 0.4886], ["O", 0.5212, 0.7423, 0.3766], ["O", 0.6232, 0.0869, 0.7165], ["Al", 0.0067, 0.1826, 0.7989], ["O", 0.3293, 0.6461, 0.6163], ["O", 0.1229, 0.9824, 0.5438], ["Al", 0.6529, 0.9621, 0.6885], ["Al", 0.564, 0.4056, 0.4368], ["O", 0.8615, 0.6852, 0.5775], ["O", 0.8618, 0.8084, 0.7084], ["Al", 0.724, 0.2464, 0.303], ["O", 0.8983, 0.5699, 0.6598], ["Al", 0.9294, 0.5434, 0.2789], ["O", 0.3374, 0.06, 0.7214], ["O", 0.2363, 0.9615, 0.2972], ["O", 0.115, 0.9665, 0.2215], ["O", 0.5278, 0.5965, 0.5445], ["O", 0.3301, 0.9754, 0.4967], ["Al", 0.2045, 0.5362, 0.7783], ["Al", 0.133, 0.0632, 0.2825], ["Al", 0.3348, 0.8875, 0.8353], ["Al", 0.3016, 0.3023, 0.4247], ["O", 0.9884, 0.6936, 0.2423], ["O", 0.2524, 0.6681, 0.4445], ["O", 0.7228, 0.5498, 0.4586], ["Al", 0.9402, 0.6954, 0.7111], ["O", 0.2911, 0.7118, 0.8091], ["O", 0.8824, 0.3053, 0.6865], ["O", 0.1176, 0.3626, 0.796], ["Al", 0.2982, 0.6303, 0.685], ["O", 0.7066, 0.2991, 0.7719], ["Al", 0.4959, 0.9871, 0.4949], ["Al", 0.1908, 0.4723, 0.5891], ["O", 0.7651, 0.399, 0.2721], ["O", 0.4763, 0.8356, 0.5307], ["Al", 0.4195, 0.829, 0.597], ["O", 0.2131, 0.9384, 0.8172], ["O", 0.9808, 0.5399, 0.4417], ["O", 0.2262, 0.6428, 0.3485], ["O", 0.0668, 0.6854, 0.5337], ["O", 0.3033, 0.446, 0.3914], ["Al", 0.1013, 0.6578, 0.3904], ["O", 0.1129, 0.8471, 0.7064], ["H", 0.7891, 0.1123, 0.246], ["H", 0.0286, 0.928, 0.2017], ["H", 0.5396, 0.4655, 0.2417], ["H", 0.6224, 0.3908, 0.2372], ["H", 0.3203, 0.96, 0.9184], ["H", 0.7128, 0.4369, 0.8824], ["H", 0.0987, 0.0618, 0.8606], ["H", 0.0424, 0.1408, 0.8976]]}, "structure_after_r2scan": {"lattice_angstrom": [[10.97, 0.0, 0.0], [-5.485, 9.5, 0.0], [0.0, 0.0, 25.414]], "sites_fractional": [["W", 0.217, 0.6018, 0.0637], ["S", 0.8824, 0.2685, 0.0013], ["S", 0.8832, 0.2683, 0.1251], ["W", 0.3845, 0.9337, 0.0634], ["S", 0.0503, 0.6017, 0.0017], ["S", 0.0495, 0.6004, 0.1256], ["W", 0.2164, 0.1019, 0.0634], ["S", 0.8826, 0.7669, 0.0018], ["S", 0.8827, 0.769, 0.1252], ["W", 0.3831, 0.4341, 0.0639], ["S", 0.05, 0.1023, 0.0009], ["S", 0.049, 0.1034, 0.1238], ["W", 0.5497, 0.7674, 0.0635], ["S", 0.2177, 0.436, 0.0017], ["S", 0.2157, 0.4344, 0.1254], ["W", 0.5492, 0.2678, 0.0639], ["S", 0.2155, 0.9339, 0.003], ["S", 0.2183, 0.9337, 0.1247], ["W", 0.716, 0.6011, 0.0639], ["S", 0.3834, 0.2681, 0.0018], ["S", 0.3814, 0.2664, 0.1256], ["W", 0.8827, 0.9348, 0.0627], ["S", 0.5496, 0.6005, 0.002], ["S", 0.5495, 0.6011, 0.1257], ["W", 0.7165, 0.1016, 0.0633], ["S", 0.3837, 0.767, 0.0018], ["S", 0.3842, 0.7676, 0.1256], ["W", 0.8831, 0.435, 0.0633], ["S", 0.5497, 0.1017, 0.0018], ["S", 0.5502, 0.1011, 0.1255], ["W", 0.0487, 0.7666, 0.0639], ["S", 0.7155, 0.4345, 0.0019], ["S", 0.7169, 0.4346, 0.1254], ["W", 0.0495, 0.2693, 0.0628], ["S", 0.7154, 0.9344, 0.0014], ["S", 0.717, 0.935, 0.125], ["Al", 0.9179, 0.5802, 0.583], ["O", 0.5674, 0.3263, 0.6887], ["O", 0.4143, 0.4005, 0.4761], ["O", 0.4947, 0.9643, 0.8022], ["O", 0.0562, 0.133, 0.6516], ["O", 0.6602, 0.8213, 0.4593], ["O", 0.7846, 0.1562, 0.2797], ["Al", 0.2149, 0.6164, 0.2786], ["O", 0.8223, 0.0518, 0.679], ["O", 0.6657, 0.2411, 0.6227], ["Al", 0.6367, 0.7327, 0.3277], ["O", 0.3644, 0.3669, 0.68], ["Al", 0.8778, 0.2311, 0.4009], ["O", 0.5624, 0.0179, 0.4295], ["Al", 0.6373, 0.9173, 0.4067], ["Al", 0.6651, 0.72, 0.7182], ["O", 0.8185, 0.1263, 0.7977], ["O", 0.9624, 0.6549, 0.341], ["O", 0.1036, 0.4603, 0.5218], ["O", 0.0263, 0.3064, 0.3637], ["O", 0.5784, 0.9543, 0.6221], ["O", 0.0503, 0.071, 0.7579], ["Al", 0.621, 0.3175, 0.5697], ["O", 0.8015, 0.0465, 0.3818], ["Al", 0.6624, 0.1266, 0.7842], ["O", 0.2777, 0.3855, 0.5745], ["O", 0.6218, 0.3073, 0.4424], ["Al", 0.9523, 0.2819, 0.517], ["O", 0.4452, 0.2503, 0.5464], ["O", 0.855, 0.2933, 0.4645], ["O", 0.1257, 0.3789, 0.6453], ["Al", 0.3301, 0.6423, 0.3914], ["O", 0.0393, 0.5281, 0.6069], ["O", 0.9274, 0.8647, 0.4763], ["Al", 0.5738, 0.172, 0.3916], ["Al", 0.7192, 0.4791, 0.7828], ["O", 0.2529, 0.4716, 0.2872], ["O", 0.8919, 0.6014, 0.7653], ["O", 0.0208, 0.1713, 0.2735], ["O", 0.3117, 0.9311, 0.6076], ["Al", 0.949, 0.2226, 0.6483], ["O", 0.6497, 0.4855, 0.8423], ["O", 0.6035, 0.8363, 0.7346], ["O", 0.9946, 0.1705, 0.4874], ["O", 0.3625, 0.8289, 0.6982], ["O", 0.3571, 0.9024, 0.9021], ["Al", 0.0676, 0.3434, 0.2975], ["O", 0.7914, 0.4377, 0.5386], ["Al", 0.5915, 0.7886, 0.5235], ["O", 0.5331, 0.5661, 0.3069], ["Al", 0.3889, 0.2189, 0.6822], ["Al", 0.6913, 0.2685, 0.6953], ["Al", 0.6813, 0.68, 0.5893], ["O", 0.0498, 0.1278, 0.8598], ["O", 0.5945, 0.4657, 0.5983], ["O", 0.5371, 0.4106, 0.2224], ["Al", 0.5553, 0.4786, 0.6715], ["O", 0.1252, 0.576, 0.7148], ["Al", 0.2748, 0.9217, 0.6783], ["Al", 0.3008, 0.0734, 0.5627], ["Al", 0.3675, 0.1346, 0.3243], ["Al", 0.4407, 0.4228, 0.5458], ["Al", 0.2459, 0.0032, 0.4334], ["Al", 0.3717, 0.4267, 0.3243], ["O", 0.6048, 0.6587, 0.6539], ["O", 0.4426, 0.3555, 0.381], ["O", 0.2858, 0.2369, 0.3064], ["Al", 0.9829, 0.4934, 0.6729], ["O", 0.1894, 0.1324, 0.4402], ["Al", 0.9628, 0.8155, 0.3545], ["Al", 0.4344, 0.8011, 0.764], ["O", 0.7256, 0.8537, 0.5686], ["O", 0.1072, 0.8482, 0.4041], ["O", 0.2878, 0.1495, 0.625], ["Al", 0.9485, 0.0052, 0.6976], ["Al", 0.6911, 0.1166, 0.5879], ["O", 0.7553, 0.2655, 0.3692], ["O", 0.7251, 0.8807, 0.291], ["Al", 0.7997, 0.4273, 0.4655], ["Al", 0.8639, 0.0383, 0.3124], ["O", 0.2544, 0.7635, 0.2421], ["Al", 0.1076, 0.6063, 0.4885], ["O", 0.7818, 0.7563, 0.3754], ["O", 0.6345, 0.5539, 0.7374], ["O", 0.8782, 0.2059, 0.5811], ["O", 0.3622, 0.6128, 0.7402], ["O", 0.0322, 0.4806, 0.2744], ["Al", 0.9907, 0.8191, 0.5335], ["O", 0.3828, 0.0878, 0.391], ["Al", 0.1642, 0.9916, 0.7601], ["O", 0.9948, 0.9755, 0.3285], ["Al", 0.1574, 0.8516, 0.2446], ["Al", 0.2221, 0.2803, 0.6335], ["O", 0.54, 0.1738, 0.318], ["Al", 0.7676, 0.7443, 0.4439], ["O", 0.6073, 0.1332, 0.5334], ["Al", 0.0468, 0.0528, 0.486], ["O", 0.5137, 0.7624, 0.3729], ["O", 0.6135, 0.0914, 0.7156], ["Al", 0.9973, 0.1909, 0.7985], ["O", 0.3189, 0.6595, 0.6141], ["O", 0.1168, 0.0017, 0.5416], ["Al", 0.6417, 0.9673, 0.6867], ["Al", 0.5561, 0.4223, 0.4352], ["O", 0.8564, 0.7066, 0.5765], ["O", 0.8514, 0.8201, 0.708], ["Al", 0.7171, 0.2655, 0.301], ["O", 0.8877, 0.5838, 0.6584], ["Al", 0.9251, 0.5646, 0.2768], ["O", 0.3238, 0.0713, 0.7211], ["O", 0.231, 0.9849, 0.295], ["O", 0.1057, 0.9882, 0.2202], ["O", 0.5337, 0.6136, 0.5414], ["O", 0.3246, 0.9962, 0.4953], ["Al", 0.1943, 0.5448, 0.7765], ["Al", 0.1264, 0.0852, 0.281], ["Al", 0.3214, 0.8892, 0.8366], ["Al", 0.2938, 0.3218, 0.4237], ["O", 0.9841, 0.7169, 0.2414], ["O", 0.2445, 0.6869, 0.4429], ["O", 0.7152, 0.5676, 0.4566], ["Al", 0.9275, 0.7055, 0.7116], ["O", 0.2779, 0.719, 0.8069], ["O", 0.8749, 0.316, 0.6851], ["O", 0.1074, 0.3706, 0.794], ["Al", 0.2905, 0.6422, 0.6833], ["O", 0.6975, 0.3052, 0.7697], ["Al", 0.4876, 0.0015, 0.4925], ["Al", 0.1801, 0.4871, 0.5871], ["O", 0.7614, 0.4192, 0.2704], ["O", 0.4638, 0.8465, 0.528], ["Al", 0.409, 0.8419, 0.5949], ["O", 0.2066, 0.9499, 0.8184], ["O", 0.9723, 0.5585, 0.4408], ["O", 0.2195, 0.6647, 0.3468], ["O", 0.058, 0.7015, 0.5327], ["O", 0.3004, 0.4688, 0.3909], ["Al", 0.093, 0.6764, 0.3889], ["O", 0.1026, 0.8552, 0.7068], ["H", 0.7858, 0.139, 0.2426], ["H", 0.0159, 0.9448, 0.2025], ["H", 0.5393, 0.4876, 0.2421], ["H", 0.6214, 0.4124, 0.2364], ["H", 0.2996, 0.9225, 0.9249], ["H", 0.6736, 0.4612, 0.8753], ["H", 0.0909, 0.0671, 0.8577], ["H", 0.0442, 0.1486, 0.8966]]}, "definitions": "The barrier for holes is the channel's valence edge less the insulator's, and that for electrons is the insulator's conduction edge less the channel's. By our own rule, the glass's valence edge passes over one filled level for every 20 anions, which in oxides usually puts it 0.2 to 0.7 eV under the highest, and with nitrogen can put it further. Its conduction edge passes over up to as many empty levels that are spread over fewer than ten atoms.", "run_times": ["r²SCAN and HSE06 on the channel in our DFT code, 2 runs (3 to 12 atoms): 22 to 28 s each on 16 vCPUs (AMD EPYC, Intel Xeon).", "melt, quench and vibrations of the glass with PET-MAD, 6 runs (125 atoms): 1,840 to 2,189 s each on 4 vCPUs (Intel Xeon).", "r²SCAN relaxation of the glass in our DFT code, 6 runs (125 atoms): 111 to 282 s each on 16 vCPUs (AMD EPYC, Intel Xeon).", "levels of the glass in our DFT code, once with HSE06 and twice with dielectric-dependent PBE0, 6 runs (125 atoms): 141 to 354 s each on 16 vCPUs (AMD EPYC, Intel Xeon).", "melt and quench of the film with PET-MAD, 16 runs (147 atoms): 1,291 to 2,036 s each on 4 vCPUs (AMD EPYC, Intel Xeon).", "relaxation of the sheet on the film with PET-MAD and D3, 16 runs (183 atoms): 324 to 704 s each on 4 vCPUs (AMD EPYC, Intel Xeon).", "r²SCAN+rVV10 relaxation of the stack in our DFT code, 16 runs (183 atoms): 49 to 103 s each on 16 vCPUs (AMD EPYC, Intel Xeon)."]}